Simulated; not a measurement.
{"formula": "ZnTa2O6", "space_group": "P4_2/mnm", "property": "the electronic and static permittivities, Born charges and optical vibrations at Γ", "method": {"name": "the dielectric response, starting from the crystal as relaxed in revPBE+D3", "program": "our DFT code", "run_in": "revPBE+D3", "as_run": ["Our DFT code calculated the response to a field and the vibrations at Γ by perturbation theory in revPBE+D3, for the relaxed crystal. The k-mesh may be coarse for the vibrations. It wasn't refined further, since a small error in their forces would change the static permittivity by under 4%."], "by_quantity": ["birefringence: revPBE+D3, of the electrons alone, at long wavelengths; in size", "refractive index: revPBE+D3, of the electrons alone, at long wavelengths"], "in_general": "Perturbation theory gives the electronic permittivity and, except in most magnets, the Born charges. Where it can't take the ground state's functional, another stands in. Harmonic vibrations give the ions' part. Against measurements, r²SCAN's electronic permittivity was typically 5% off (HSE06's 2%), at worst 31% high or 66% low, and the top frequency 3%. Across 120 crystals, r²SCAN's static permittivity was typically 4% off below 20, and 21% above. Our DFT code gives the electrons' response and force constants. A repeat uses VASP. Our own scripts take slopes where runs give only forces or Berry phases, impose symmetry and sum rules, find the modes, and apply Gonze and Lee's formulas.", "caveats": ["This is the trirutile form. The usual form is orthorhombic, so a measurement may be of that."]}, "notes": ["Our DFT code calculated the response to a field and the vibrations at Γ by perturbation theory in revPBE+D3, for the relaxed crystal. The k-mesh may be coarse for the vibrations. It wasn't refined further, since a small error in their forces would change the static permittivity by under 4%."], "structure": {"cell": {"a": 4.766, "c": 9.222}, "sites": [["Zn", "2a", 0, 0, 0], ["Ta", "4e", 0, 0, 0.332], ["O", "4f", 0.3108, 0.3108, 0], ["O", "8j", 0.2951, 0.2951, 0.3227]], "relaxed_in": "revPBE+D3", "starting_structure": "a calculated one from the Materials Cloud three-dimensional crystals database, as copied in the data set Massive Atomic Diversity"}, "values": {"electronic_permittivity": 5.52, "static_permittivity": 42.2, "refractive_index": 2.348, "birefringence": 0.078, "lowest_optical_vibration_at_Γ_in_cm⁻¹": 28, "highest_vibration_at_Γ_without_the_longitudinal_shift_in_cm⁻¹": 869, "highest_vibration_at_Γ_with_the_longitudinal_shift_in_cm⁻¹": 869}, "notes_on_the_results": {"notes": ["Electronic permittivity ε∞, with the ions held: 5.39 in the plane of a and b and 5.76 along c, with a mean of 5.52. Well below the gap and above the vibrations, the mean gives a refractive index of 2.348, and the birefringence is 0.078, with the higher index for a field along c.", "Born charges in e, as means over directions: Zn +2.69 (principal values +2.32, +2.85 and +2.91), Ta +7.37 (principal values +6.25, +7.84 and +8.00), O1 −2.71 (principal values −4.10, −2.80 and −1.22), O2 −3.00 (principal values −5.56, −2.13 and −1.33).", "Static permittivity, with the ions free and the cell held: 43.0 in the plane of a and b and 40.4 along c, with a mean of 42.2. Of the 36.6 that the ions add to the mean, 14.6 comes from the vibration at 197 cm⁻¹ (kinetic energy 69% O and 24% Ta), 9.08 from that at 255 cm⁻¹ (71% O and 26% Ta) and 5.65 from that at 152 cm⁻¹ (77% Zn and 15% O). The lowest vibration that adds 0.1 or more is at 89 cm⁻¹ (77% Zn and 22% Ta), and adds 0.78. The polar vibrations' mean frequency, weighted by what each adds and taken over inverse squares, is 197 cm⁻¹.", "Optical vibrations at Γ, without the longitudinal shift, run from 28 to 869 cm⁻¹, and number 51. The lowest one's kinetic energy is 99% Ta, and the highest one's 99% O. With the field that a long polar wave brings, the polar vibrations reach 860 cm⁻¹ at most, so the highest frequency is still the 869 of one that isn't polar."]}, "run_times": {"this_calculation": ["Our DFT code, revPBE+D3 DFPT Γ-point phonons, permittivity and Born charges with their ground state (18 atoms, 64 k-points, 64-point k-mesh for the density and further k-points of its own for the field's response): 18 s on 16 vCPUs (AMD EPYC)."]}}